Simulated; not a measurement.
{"formula": "LaRuPdGe2", "space_group": "I-4m2", "property": "plasma frequency and Fermi velocity", "method": {"name": "r²SCAN", "program": "The DFT code and BoltzTraP2 26.3.1", "known_error": "In our tests on 28 metals, its plasma frequencies missed the measured ones by 13% in the median and were mostly too high, most of all in the magnets Fe and FeSn, at 1.7 and 2.6 times the measured."}, "notes": ["BoltzTraP2 interpolated the bands from 525 irreducible k-points. The sums over the Fermi surface are at 300 K, without spin–orbit coupling. The plasma frequency is Drude's, unscreened. All electrons are taken to have one mean free path λ, which isn't calculated. Correlations that make electrons heavier are left out."], "values": {"plasma_frequency_eV": 3.87, "rms_fermi_velocity_1e5_m_per_s": 4.92, "resistivity_times_mean_free_path_1e-16_ohm_m2": 17.0, "lowest_plasma_frequency_eV": 3.15, "highest_plasma_frequency_eV": 5.02, "resistivity_times_mean_free_path_along_best_axis_1e-16_ohm_m2": 11.0, "resistivity_times_mean_free_path_along_worst_axis_1e-16_ohm_m2": 23.3}, "structure": {"cell": {"a": 4.201, "c": 10.751}, "sites": [["La", "2a", 0, 0, 0], ["Ru", "2c", 0, 0.5, 0.25], ["Pd", "2d", 0, 0.5, 0.75], ["Ge", "4e", 0, 0, 0.3732]], "relaxed_in": "r²SCAN", "starting_structure": "a calculated one from the Alexandria database"}, "ground_state": {"method": "r²SCAN", "program": "dft", "energy_above_hull_meV_per_atom": 43, "magnetic_order": "none"}, "notes_on_the_results": {"notes": ["The plasma frequency is 3.15 eV in the ab plane and 5.02 along c, with a root mean square of 3.87. On their own k-mesh, these sums have 0.45 states per eV and atom at the Fermi level.", "The resistivity times λ is 23.3 × 10⁻¹⁶ Ω m² in the ab plane and 11.0 along c, with a harmonic mean of 17.0."]}, "run_times": {"this_property": ["r²SCAN single point with band energies, 4 runs (5 atoms, 512 k-points): from 17 s (bands at 89 k-points) to 29 s (bands at 320 k-points) on 4 vCPUs (AMD EPYC), summing to 97 s.", "r²SCAN single point with band energies (5 atoms, 512 k-points, bands at 525 k-points): 15 s on 16 vCPUs (AMD EPYC).", "BoltzTraP2, band interpolation and Boltzmann transport, 3 runs (5 atoms): from 6 s (5 bands, 89 irreducible k-points) to 8 s (4 bands, 525 irreducible k-points) on 4 vCPUs (AMD EPYC), summing to 22 s.", "Together these used 12 vCPU-minutes."]}}